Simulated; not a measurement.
{"formula": "LuNi5", "space_group": "P6/mmm", "property": "plasma frequency and Fermi velocity", "method": {"name": "r²SCAN", "program": "The DFT code and BoltzTraP2 26.3.1", "known_error": "In our tests on 28 metals, its plasma frequencies missed the measured ones by 13% in the median and were mostly too high, most of all in the magnets Fe and FeSn, at 1.7 and 2.6 times the measured."}, "notes": ["BoltzTraP2 interpolated the bands from 216 irreducible k-points. The sums over the Fermi surface are at 300 K, without spin–orbit coupling. The plasma frequency is Drude's, unscreened. All electrons are taken to have one mean free path λ, which isn't calculated. Correlations that make electrons heavier are left out.", "These are the figures of the magnetic order that is given, and can change much with that order.", "The remaining notes are on the crystal's structure and ground state.", "r²SCAN can give a metal moments that are too large, or that the real one lacks, and can choose the wrong order."], "values": {"plasma_frequency_eV": 4.55, "rms_fermi_velocity_1e5_m_per_s": 3.78, "resistivity_times_mean_free_path_1e-16_ohm_m2": 10.2, "lowest_plasma_frequency_eV": 4.4, "highest_plasma_frequency_eV": 4.84, "resistivity_times_mean_free_path_along_best_axis_1e-16_ohm_m2": 8.55, "resistivity_times_mean_free_path_along_worst_axis_1e-16_ohm_m2": 11.3, "spin_polarisation_of_current_percent": 9}, "structure": {"cell": {"a": 4.784, "c": 3.908}, "sites": [["Lu", "1a", 0, 0, 0], ["Ni", "2c", "1/3", "2/3", 0], ["Ni", "3g", 0.5, 0, 0.5]], "relaxed_in": "r²SCAN", "starting_structure": "a measured one from the Crystallography Open Database"}, "ground_state": {"method": "r²SCAN", "program": "dft", "energy_above_hull_meV_per_atom": 0, "magnetic_order": "ferromagnetic"}, "notes_on_the_results": {"notes": ["The plasma frequency is 4.40 eV in the ab plane and 4.84 along c, with a root mean square of 4.55.", "The resistivity times λ is 11.3 × 10⁻¹⁶ Ω m² in the ab plane and 8.55 along c, with a harmonic mean of 10.2.", "The mean plasma frequency is 3.36 eV for the majority spin and 3.07 eV for the minority spin, which add in squares. In these sums the two spins have 0.17 and 0.55 states per eV and atom, with root-mean-square velocities of 5.71 and 2.92 × 10⁵ m/s. With one relaxation time, the current's spin polarisation is 9%, in favour of the majority spin."]}, "run_times": {"this_property": ["r²SCAN single point with band energies (6 atoms, 1,404 k-points, bands at 98 k-points, spin-polarised): 23 s on 4 vCPUs (AMD EPYC).", "r²SCAN single point with band energies, 2 runs (6 atoms, 1,404 k-points, spin-polarised): 9 s (bands at 216 k-points) and 11 s (bands at 320 k-points) on 16 vCPUs (AMD EPYC).", "BoltzTraP2, band interpolation and Boltzmann transport, 2 runs (6 atoms, 13 bands): 12 s (216 irreducible k-points) and 13 s (98 irreducible k-points) on 4 vCPUs (AMD EPYC).", "Together these used 8.5 vCPU-minutes."]}}